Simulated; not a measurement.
{"step": "Ta(NH3)F2* → Ta(NH2)F2* + H*", "face": "ε-TaN(10-11)", "about": "Part of a network of reactions for the thermal atomic layer deposition of TaN on itself. The slab was cut from the crystal at rev-vdW-DF2's lattice (a = 5.210, c = 2.913 Å), and is 9.2 Å thick, with its lowest 58% of atoms held and N outermost. In rev-vdW-DF2 it had the lowest surface energy of 12 endings with the film's own formula, of 4 low-index faces that aren't polar, each in its smallest cell. In rev-vdW-DF2's tests of this slab with Cl, CO and an adatom, a finer k-mesh than the energies' moved an energy of adsorption by up to 0.02 eV (0.7%), a wider cell (where the site was the same) by 0.006 eV (0.3%), and more held layers by 0.03 eV (1.1%), where the percentages are of those energies' mean size. Vibrations are taken on a rigid slab, so by the reduced mass the stretch of a bond to one of its N, other than H's, can be a quarter or more too low. The film is taken to be this form of the crystal, though it may grow in another, or be amorphous.", "method": "Plane-wave PAW DFT in our DFT code. rev-vdW-DF2 made the structures and vibrations, from starts that learned potentials proposed, and r²SCAN+rVV10, optB88-vdW and RPBE are single points on those structures. optB88-vdW is close kin to rev-vdW-DF2, so their agreement shows little, and RPBE has no dispersion, so it binds large fragments too weakly. A star marks what is adsorbed. Each fragment is alone in its cell on a clean face, where a film that grows is crowded and rough. Energies are electronic, with no zero-point energy unless they say so. The slab is Ta48N48, with its lowest 56 atoms held, in a cell of 1.12 nm² by 25 Å, with a dipole correction. Its k-mesh is 2×2 shifted for structures and 3×3 shifted for energies, which are extrapolated from a Gaussian smearing of 0.2 eV. Each energy had a search for lower electronic states. rev-vdW-DF2's also tested for a magnet, and the other methods have spin only where it found one. Wavenumbers are with the slab held still, so by the reduced mass the stretch of a bond to one of its atoms is too low, by up to about half where that atom is much the lighter. Reactants and products are each at their lowest found, and apart, from runs that aren't among those timed here. Atoms count as bonded within 1.22 times the sum of their covalent radii plus 0.1 Å, and hollows of different stacking aren't told apart.", "search": "The learned potential PET-MAD began 18 scans and 40 guesses with the bonds half made, and refined the lowest, which it also tried at 24 other places. Another learned potential climbed from 32 copies of the lowest tops. DFT tried 4 of the lowest paths, and a lower one may exist. Moves between sites and conformers are taken to be faster than the step. One calculator jumped between all these structures, which is the likely cause of any warning on its trajectory's energy.", "known_errors": ["Against 15 barriers of small molecules on Ru, Rh, Ir and NiAl, derived from measurements (three are those of functionals that match molecular beams, one of them RPBE), the mean absolute error was 0.41 eV (46% of the mean size) in rev-vdW-DF2, 0.50 (55%) in r²SCAN+rVV10, 0.35 (39%) in optB88-vdW and 0.16 (18%) in RPBE. On average rev-vdW-DF2 put the 7 from the gas 0.56 eV (77%) too low, the 5 splittings on the surface 0.29 eV (31%) too low and the 3 recombinations 0.28 eV (22%) too high. In rev-vdW-DF2, 29 differences between them of over 0.2 eV (0.87 on average) were 58% off, and 86% had the right sign. So rev-vdW-DF2 missed our pass mark (0.2 eV and 25%, with differences under 50% off and 85% right in sign). RPBE met it. Trends between faces are barely tested. No measured case had a halogen, a precursor or a large ligand, or was on Mo or a silicide.", "In all 26 whole reactions that were checked against tabulated enthalpies (of metal halides, carbonyls and RuO₄), all four methods put the way from the gaseous precursor to the film too far uphill, by a mean 1.6 to 1.9 eV a molecule (47% to 57% of the mean size). Their spread doesn't show this error, and how it's shared among the steps is unknown.", "A random 162 steps were searched again on PET-MAD alone, about three times as hard and from another seed. In rev-vdW-DF2 its top was over 0.1 eV lower (about 14% of a typical barrier) in 24, and that much higher in 11. Only 10 of the lower ones were converged saddles that lead to the products, and those were at most 0.5 eV lower.", "As a test of the program alone, VASP made r²SCAN+rVV10 single points on the same structures for 1099 steps of smaller fragments without spin. Its barriers differed from our DFT code's by a mean 0.004 eV (0.6% of their mean size), and by at most 0.03."], "outcome": "The top is a saddle that was converged on DFT's forces, with a negative curvature along its mode. DFT relaxations from its two sides gave the structures before and after it. Those could stop at 0.05 eV/Å, so either may be a shelf and no true minimum.", "top_above_the_reactants_eV": {"rev-vdW-DF2": 0.69, "r²SCAN+rVV10": 0.7, "optB88-vdW": 0.74, "RPBE": 0.81, "range": "0.12 eV, 16% of their mean size (0.05 eV without RPBE)"}, "reaction_energy_eV": {"rev-vdW-DF2": -1.41, "r²SCAN+rVV10": -1.49, "optB88-vdW": -1.42, "RPBE": -1.24, "range": "0.25 eV, 18% of their mean size (0.08 eV without RPBE)", "signs": "agree"}, "rates": {"about": "By transition-state theory, at kT/h over the highest in free energy of the top and the two sides, with no tunnelling, diffusion or count of equivalent paths. Where two fragments meet, a constant is per site, and is to be multiplied by both coverages. The adsorbate's atoms vibrate harmonically on a rigid slab, with imaginary modes and those under 50 cm⁻¹ raised to that, which understates the entropy of what is loosely bound.", "°C": [200, 300, 400], "forward": {"rev-vdW-DF2_zero_point_change_to_the_top_eV": -0.16, "rev-vdW-DF2_prefactor_over_the_top_at_300_°C_per_s": "2.4e+12", "log10_rate_constant_per_s": {"rev-vdW-DF2": [6.8, 7.8, 8.5], "r²SCAN+rVV10": [6.7, 7.7, 8.4], "optB88-vdW": [6.2, 7.3, 8.1], "RPBE": [5.5, 6.7, 7.6], "range": [1.3, 1.1, 0.9], "range_without_RPBE": [0.6, 0.5, 0.4]}}, "backward": {"rev-vdW-DF2_zero_point_change_to_the_top_eV": -0.04, "rev-vdW-DF2_prefactor_over_the_top_at_300_°C_per_s": "1.0e+13", "log10_rate_constant_per_s": {"rev-vdW-DF2": [-8.9, -5.0, -2.3], "r²SCAN+rVV10": [-9.8, -5.8, -2.9], "optB88-vdW": [-9.5, -5.6, -2.7], "RPBE": [-8.4, -4.6, -1.9], "range": [1.4, 1.2, 1.0], "range_without_RPBE": [0.9, 0.8, 0.6]}}}, "in_rev-vdW-DF2": {"apart": {"Ta(NH3)F2*": "Ta to 2 N and 4 Ta; F to 1 Ta", "Ta(NH2)F2*": "Ta to 2 N and 4 Ta; F to 1 Ta; N to 1 Ta", "H*": "H to 2 Ta"}, "along_the_path": {"before": {"eV_against_the_top_on_the_structures_mesh": -0.7, "parting_N4–H6_Å": 1.03, "bonded": "Ta to 2 N and 4 Ta; F to 1 Ta"}, "top": {"eV_against_the_top_on_the_structures_mesh": 0.0, "parting_N4–H6_Å": 1.36, "bonded": "Ta to 2 N and 4 Ta; F to 1 Ta; N to 1 Ta; H to 1 N and 1 Ta"}, "after": {"eV_against_the_top_on_the_structures_mesh": -1.06, "parting_N4–H6_Å": 2.57, "bonded": "Ta to 2 N and 4 Ta; F to 1 Ta; N to 1 Ta; H to 1 N"}}, "at_the_top": {"bonds_to_the_slab_Å": {"Ta1–N(s)": [2.0, 2.15], "Ta1–Ta(s)": [2.84, 3.06, 3.16, 3.44], "F2–Ta(s)": [2.08], "N4–Ta(s)": [2.67], "H6–N(s)": [1.28], "H6–Ta(s)": [2.16]}, "own_bonds_Å": {"Ta1–F2": 2.14, "Ta1–F3": 1.9, "Ta1–N4": 2.25, "N4–H5": 1.03, "N4–H7": 1.03}, "bader_charge_e": 0.51, "bader_charges_e": {"Ta1": 1.98, "F2": -0.73, "F3": -0.68, "N4": -1.23, "H5": 0.37, "H6": 0.45, "H7": 0.36}, "work_function_eV": {"clean": 4.28, "with_it": 4.32}, "d_band_centre_of_the_bonded_atoms_when_clean_eV": 0.95, "largest_move_of_a_slab_atom_Å": 0.14, "wavenumbers_cm-1": "1349i 73 100 114 151 159 177 218 339 370 403 424 517 608 704 803 1235 1459 1553 3298 3380", "structure_Å": "Ta1 0.00 0.00 1.10; F2 2.06 0.40 1.52; F3 -0.37 -0.60 2.86; N4 0.08 2.17 1.70; H5 -0.62 2.22 2.46; H6 -0.51 3.20 1.02; H7 0.99 2.42 2.11; Ta(s) -1.55 0.22 -1.28; Ta(s) 0.44 2.79 -0.87; Ta(s) 0.45 -2.44 -0.86; N(s) 0.52 0.75 -0.85; Ta(s) 2.63 0.13 -0.47; N(s) -1.07 -1.37 0.12; N(s) -1.11 3.81 0.07"}}, "run_times": ["a search for a fragment's poses with the learned potential PET-MAD (103 atoms): 498 s on 16 vCPUs (AMD EPYC).", "a search for a step's saddles with the learned potential PET-MAD (103 atoms): 624 s on 16 vCPUs (Intel Xeon).", "rev-vdW-DF2 search for a saddle and its ends in our DFT code, with the learned potential PET-MAD choosing the steps, 2 runs (103 atoms): 832 to 2,724 s each on 16 vCPUs (AMD EPYC, Intel Xeon).", "rev-vdW-DF2 relaxation of a slab in our DFT code (96 atoms): 72 s on 16 vCPUs (AMD EPYC).", "rev-vdW-DF2 single point on a slab in our DFT code, with a search for lower electronic states, 3 runs (96 to 103 atoms): 51 to 1,028 s each on 16 vCPUs (AMD EPYC, Intel Xeon).", "r²SCAN+rVV10 single point on a slab in our DFT code, with a search for lower electronic states, 2 runs (96 to 103 atoms): 514 to 999 s each on 16 vCPUs (Intel Xeon).", "optB88-vdW single point on a slab in our DFT code, with a search for lower electronic states, 2 runs (96 to 103 atoms): 78 to 107 s each on 16 vCPUs (AMD EPYC).", "RPBE single point on a slab in our DFT code, with a search for lower electronic states, 2 runs (96 to 103 atoms): 95 to 153 s each on 16 vCPUs (Intel Xeon).", "searches for saddles and their ends with a learned potential, and not DFT (103 atoms): 15 s on one shared H100.", "rev-vdW-DF2 force constants of an adsorbate by finite differences in our DFT code, 2 runs (103 atoms): 472 to 769 s each on 16 vCPUs (AMD EPYC)."]}